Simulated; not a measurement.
{"formula": "Nb5Mo4Al", "space_group": "P4/mmm", "property": "optical response and colour of a metal", "method": {"name": "r²SCAN", "program": "dft", "known_error": "In our tests on 21 metals, its reflectance near 633 nm missed the measured one by 4 percentage points in the median, but by 19 to 28 in copper, TiN and AuAl₂, and in an earlier test by 38 in VN."}, "notes": ["The spectrum is that of independent particles, without local fields or spin–orbit coupling. The free electrons' damping isn't calculated, but taken as 0.1 eV. The transitions between bands are smeared by 0.1 eV, and their lifetimes, which would smooth peaks and dips, are left out.", "A reflectance is a flat surface's at normal incidence, and the colour is that of its mirror reflection in daylight. They and ε are means over polarisations. The film is free-standing and has that mean ε, and the sunlight is AM1.5G. The sphere is far smaller than the wavelength, and a value for a range is a mean over photon energy.", "The lowest plasmon is taken as the first energy at which ε₁ rises through zero with an ε₂ under 2, or under 5 if that zero is sharp. The strongest peak of energy loss can lie far higher. Over 8 eV ε₁ often grazes zero, so the plasmon can be many eV wide, and another zero could have counted. Its energy hasn't been tested against measurement."], "values": {"unscreened_plasma_energy_of_free_electrons_eV": 4.48, "least_unscreened_plasma_energy_over_polarisations_eV": 3.3, "polarisation_of_plasmon_and_onset": "across c", "lowest_plasmon_eV": 15.14, "interband_onset_eV": null, "reflectance_percent": {"450 nm": 57, "550 nm": 61, "633 nm": 63, "650 nm": 63}, "permittivity_at_633_nm": {"ε1": -2.8, "ε2": 32}, "interband_ε2": {"0.5 eV": 114, "0.75 eV": 79, "1 eV": 56, "1.25 eV": 47, "1.5 eV": 40, "2 eV": 32, "3 eV": 21, "5 eV": 18}, "plasmonic_quality_−ε1/ε2_at_633_nm": 0.09, "colour_CIELAB": {"L*": 82, "a*": 0, "b*": 3, "C*": 3}, "sunlight_absorbed_by_an_opaque_piece_percent": 35, "daylight_through_a_10_nm_film_percent": 15, "width_of_hyperbolic_range_eV": 0.0, "absorption_of_a_small_sphere_in_water_um2_per_um3": {"400 to 700 nm": 11, "700 to 1350 nm": 3.3}, "mean_interband_ε2_from_800_to_2500_nm": 63}, "structure": {"cell": {"a": 3.263, "c": 15.72}, "sites": [["Nb", "1a", 0, 0, 0], ["Nb", "2g", 0, 0, 0.2018], ["Nb", "2g", 0, 0, 0.3998], ["Mo", "2h", 0.5, 0.5, 0.102], ["Mo", "2h", 0.5, 0.5, 0.3066], ["Al", "1d", 0.5, 0.5, 0.5]], "relaxed_in": "r²SCAN", "starting_structure": "a calculated one from the Alexandria database"}, "ground_state": {"method": "r²SCAN", "program": "dft", "energy_above_hull_meV_per_atom": 36, "magnetic_order": "none"}, "notes_on_the_results": {"notes": ["The free electrons' plasma energy is 4.48 eV (5.0 across c and 3.3 along c). The plasmon is given for light polarised across c, where the crystal conducts best. That polarisation's ε₁ first rises through zero at 1.21 eV, but with an ε₂ of 40 that is too damped to count as a plasmon. The lowest zero that is sharp, or has little loss, is the plasmon at 15.14 eV.", "For light polarised across c, the ε₂ of the transitions between bands is already over 1 at 0.3 eV, the lowest energy that is looked at, so no onset is given. A clear window, in which it stays under 1 just above the plasmon, is looked for only where the plasmon lies under 5 eV.", "The absorption of a small sphere of it in water has no strong, clear peak between 0.5 and 5 eV, but rises to 27 μm² per μm³ by 5 eV. The sphere's plasmon needs ε₁ near −3.5 and a small ε₂.", "From 3.58 eV to 4.07 eV, ε₁ is negative for one polarisation and positive for another, and that is the widest of several such stretches. But to count as hyperbolic it has to be larger in size than ε₂ in both, and no such range is 0.05 eV wide. Within that stretch it comes nearest at 3.88 eV, where ε is −1.6 + 21i across c and 1.6 + 21i along c."]}, "run_times": {"this_property": ["r²SCAN single point with independent-particle optics (10 atoms, 507 k-points, 159 bands, k·p interpolation between the k-points): 2.5 min on 4 vCPUs (AMD EPYC)."]}}